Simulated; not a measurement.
{"formula": "CrFe2Pt", "space_group": "I-4m2", "property": "relaxed structure and formation energy", "method": {"name": "r²SCAN", "program": "dft", "known_error": "On magnetic metals in our tests, it missed measured formation enthalpies by 0.08 eV per atom and volumes by 2% on average. Its competing phases and elements may have used any of our builds. Put on one zero, their energies agreed within 0.13 meV per atom in nine of ten, but about one magnetic run in fifty ended in another state."}, "notes": ["A learned potential took the relaxation's first steps, and DFT finished it. No distortion of lower symmetry was looked for, except any that an order of spins or orbitals brings, so the crystal may be unstable against one.", "The values with spin–orbit coupling rest on a further run, with no atom moved and the spins started along c. All the others leave it out.", "The hull is built from a list of measured and predicted phases of these elements, in the same method. Most of those were relaxed by a learned potential and then loosely by DFT, which in a few left the potential's cell as it was.", "In our tests the cohesive energies of 22 transition metals missed by 0.4 eV per atom on average, and a compound carries its elements' errors in proportion.", "The states at the Fermi level are averaged over about 0.1 eV.", "A label such as Fe1 counts that element's sites, in the structure's order.", "The formation energy is relative to antiferromagnetic bcc Cr, ferromagnetic bcc Fe and fcc Pt.", "r²SCAN puts the magnetic metals Cr, Fe and Co too low in energy beside many of their compounds, so one that has been made can seem unstable, most of all where that element is among its competing phases. In our tests, the formation energies of CoSb, Co₂P, Zr₂Co, HfCo₂, FeGe, FeSi and Cr₃Si lay about 0.1 to 0.2 eV per atom above measured ones, but those of Pt's alloys with Cr or Fe (CrPt₃, FePt, FePt₃ and Fe₃Pt) lay about as far below.", "r²SCAN can give a metal moments that are too large, or that the real one lacks, and can choose the wrong order."], "structure": {"cell": {"a": 3.739, "c": 7.576}, "sites": [["Cr", "2a", 0, 0, 0], ["Fe", "2b", 0, 0, 0.5], ["Fe", "2c", 0, 0.5, 0.25], ["Pt", "2d", 0, 0.5, 0.75]], "relaxed_in": "r²SCAN", "before_relaxation": {"source": "a calculated one from the Alexandria database", "space_group": "I-4m2", "cell": {"a": 3.716, "c": 7.485}, "sites": [["Cr", "2a", 0, 0, 0], ["Fe", "2b", 0, 0, 0.5], ["Fe", "2c", 0, 0.5, 0.25], ["Pt", "2d", 0, 0.5, 0.75]]}}, "values": {"formation_energy_eV_per_atom": -0.158, "energy_above_hull_meV_per_atom": 88, "cohesive_energy_eV_per_atom": 4.78, "band_gap_eV": 0.0, "states_at_fermi_level_per_eV_per_atom": 0.76, "unenhanced_sommerfeld_coefficient_mJ_per_K2_per_mol_of_atoms": 1.79, "density_g_per_cm3": 11.25, "volume_Å3_per_atom": 13.24, "magnetic_order": "ferrimagnetic", "kind_of_order_is_decided_in_this_method": true, "net_moment_μB_per_formula_unit": 2.74, "formation_energy_with_spin_orbit_eV_per_atom": -0.155, "band_gap_with_spin_orbit_eV": 0.0, "states_at_fermi_level_with_spin_orbit_per_eV_per_atom": 0.76, "dimensions_of_bonding": 3, "is_polar": false, "nearest_neighbours_Å": {"Cr–Fe": 2.64, "Fe–Pt": 2.64}, "neighbours": {"Cr": "8 Fe (4 at 2.64 and 4 at 2.66 Å) and 4 Pt at 2.66 Å [cuboctahedron]", "Fe1": "4 Cr at 2.64 Å, 4 Fe at 2.66 Å and 4 Pt at 2.66 Å [cuboctahedron]", "Fe2": "4 Pt at 2.64 Å, 4 Cr at 2.66 Å and 4 Fe at 2.66 Å [cuboctahedron]", "Pt": "8 Fe (4 at 2.64 and 4 at 2.66 Å) and 4 Cr at 2.66 Å [cuboctahedron]"}, "shortest_distances_of_other_pairs_Å": {"Cr–Cr": 3.74, "Pt–Pt": 3.74}, "lowest_mixture_of_other_formulas": [{"formula": "Fe8Pt", "space_group": "R-3", "share_of_atoms": 0.562, "formation_energy_eV_per_atom": -0.118, "structure_is_from": "our own calculations"}, {"formula": "CrPt", "space_group": "P4/mmm", "share_of_atoms": 0.375, "formation_energy_eV_per_atom": -0.477, "structure_is_from": "the Materials Project"}, {"formula": "Cr", "share_of_atoms": 0.062}], "energy_above_that_mixture_meV_per_atom": 88}, "notes_on_the_results": {"notes": ["Another structure of this formula, one from Alexandria in space group P4/mmm, lies 60 meV per atom below the crystal. That structure has a formation energy of −0.218 eV per atom and 13.2 Å³ per atom, and is listed with 4 atoms in its primitive cell. On its own mesh of k-points, that structure's gap is zero in r²SCAN."]}, "run_times": {"relaxation_and_ground_state": ["The learned potential PET-OMat, first guess at the structure, which DFT may not use (4 atoms): 9 s on 4 vCPUs (Intel Xeon).", "r²SCAN single point, 8 runs: from 9 s (4 atoms, 864 k-points, light settings) to 29 s (8 atoms, 432 k-points, spin-polarised, light settings) on 4 vCPUs (Intel Xeon), summing to 2.0 min.", "r²SCAN single point, 7 runs (8 atoms, spin-polarised): from 7 s to 32 s (both of those: 512 k-points, light settings) on 16 vCPUs, summing to 2.3 min.", "r²SCAN relaxation (4 atoms, 800 k-points, spin-polarised, 7 steps): 6.7 min on 4 vCPUs (Intel Xeon).", "r²SCAN single point (4 atoms, 864 k-points, spin-polarised, light settings): 29 s on 4 vCPUs (Intel Xeon).", "r²SCAN relaxation, 2 runs (spin-polarised): 27 s (4 atoms, 3,888 k-points, 4 steps) and 36 s (8 atoms, 400 k-points, 8 steps) on 16 vCPUs (Intel Xeon).", "r²SCAN relaxation, 2 runs (4 atoms, 800 k-points, spin-polarised): 22 s (2 steps) and 30 s (7 steps) on 4 vCPUs (Intel Xeon).", "r²SCAN single point with band energies (4 atoms, 3,888 k-points, bands at 336 k-points, spin-polarised): 24 s on 16 vCPUs (Intel Xeon).", "r²SCAN single point with density of states (4 atoms, 15×15×15 k-mesh, spin-polarised): 8 s on 16 vCPUs (AMD EPYC).", "r²SCAN+SOC single point with density of states (4 atoms, 15×15×15 k-mesh): 62 s on 16 vCPUs (Intel Xeon).", "Together these used 2.0 vCPU-hours."]}}